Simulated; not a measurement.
{"formula": "RbCu2VS4", "space_group": "Ama2", "property": "point defect", "of": {"defect": "Rb on Cu's site", "site": ["Cu", "4a", 0, 0, 0.2629]}, "method": {"name": "HSE06 supercell at one k-point, with the atoms held where r²SCAN left them after a search in PBEsol, and corrected for its size", "program": "VASP 6.6.1, with our DFT code for the band gap and the permittivities, and pydefect 0.10.1 for the correction"}, "notes": ["VASP then ran HSE06 on one of the defect's structures and on the perfect cell, with the atoms held. Those are the states that were stable in r²SCAN or might become so, and the hybrid hasn't tested any other charge. The valence-band top is the perfect cell's highest level, moved by r²SCAN's step from its k-point to the true top, and the gap of 2.1 eV is HSE06's by our DFT code.", "An electron that might trap itself beside it wasn't sought. Only the nearest neighbours are listed, so longer bonds may be left out.", "The remaining notes are on the crystal's structure and ground state.", "r²SCAN puts Cu's and Ag's filled d levels too high, so such a compound's gap is typically 0.6 to 1.1 eV too narrow, and can close."], "values": {"host_band_gap_eV": 2.15, "stable_charges": [0], "transition_levels": []}, "structure": {"cell": {"a": 7.404, "b": 18.397, "c": 5.391}, "sites": [["Rb", "4b", 0.25, 0.1826, 0], ["Cu", "4a", 0, 0, 0.2629], ["Cu", "4b", 0.25, 0.396, 0.2464], ["V", "4b", 0.25, 0.3934, 0.7468], ["S", "4b", 0.25, 0.2991, 0.5096], ["S", "4b", 0.25, 0.4927, 0.5137], ["S", "8c", 0.0095, 0.3942, 0.9814]], "relaxed_in": "r²SCAN", "starting_structure": "a measured one from the Crystallography Open Database"}, "ground_state": {"method": "r²SCAN", "program": "our DFT code", "energy_above_hull_meV_per_atom": 0, "magnetic_order": "none"}, "notes_on_the_results": {"notes": ["Charges from +2 to −2 were calculated, in a supercell of 64 atoms whose images lie 12.1 Å apart. There, at one mean-value k-point, away from Γ, VASP relaxed 18 defect structures with PBEsol, and then, with r²SCAN, the best at each charge that the defect held. A relaxation stops, often at its first step in the second functional, once it is predicted to gain under 4 meV more in the first or 8 meV in the second, and that gain is counted. One that runs out of steps may have up to 50 meV left. The size correction (after Kumagai and Oba) uses a static permittivity of 7.5 to 8.7 by axis. Of two sites it is on the one that is lowest at a charge of 0, by 0.93 eV in PBEsol. Its other charges were started only there, and on another site its levels may differ.", "The defect is neutral at every Fermi level, with no level found in the gap. No positive state was found to be stable in the gap. No negative state was found to be stable in the gap.", "Counting from the valence-band top, the study from r²SCAN's energies, in the same gap, has no level in the gap.", "At a charge of 0, it has 6 S at 3.00 to 3.21 Å, 2 Cu at 3.32 to 3.36 Å and 2 V at 3.54 Å, where Cu had 4 S at 2.28 Å and 2 V at 2.70 Å, and lies 1.4 Å off the site, and 2 S atoms have moved 1.1 Å away from the defect's site."], "on_the_method": {"known_error": "This sort of defect wasn't checked systematically, but donors' levels deeper than 0.1 eV were 0.3 eV from measured ones on average, and anion vacancies' 0.5 eV."}}, "run_times": {"this_property": ["Our DFT code, r²SCAN single point (16 atoms, 36 k-points): 36 s on 4 vCPUs (Intel Xeon Platinum 8259CL).", "Our DFT code, HSE06 single point with band energies (16 atoms, 48 k-points, bands at 1 k-point): 4.1 min on 16 vCPUs (AMD EPYC).", "Our DFT code, r²SCAN single point with band energies (16 atoms, 48 k-points, bands at 4 k-points): 18 s on 4 vCPUs (AMD EPYC).", "Our DFT code, r²SCAN DFPT Γ-point phonons, permittivity and Born charges with their ground state (16 atoms, 72 k-points, further k-points of its own for the field's response): 4.0 min on 4 vCPUs (AMD EPYC 9R45).", "pydefect, finite-size charge corrections, 15 runs: 2 to 3 s each on 4 vCPUs (AMD EPYC), summing to 40 s.", "Its runs, timed or not, include those on the perfect crystal, and the semilocal search for the defect's structures."]}}